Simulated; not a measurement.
{"formula": "ZrVAl", "space_group": "P4mm", "property": "optical response and colour of a metal", "method": {"name": "r²SCAN", "program": "dft", "known_error": "In our tests on 21 metals, its reflectance near 633 nm missed the measured one by 4 percentage points in the median, but by 19 to 28 in copper, TiN and AuAl₂, and in an earlier test by 38 in VN."}, "notes": ["The spectrum is that of independent particles, without local fields or spin–orbit coupling. The free electrons' damping isn't calculated, but taken as 0.1 eV. The transitions between bands are smeared by 0.1 eV, and their lifetimes, which would smooth peaks and dips, are left out.", "A reflectance is a flat surface's at normal incidence, and the colour is that of its mirror reflection in daylight. They and ε are means over polarisations. The film is free-standing and has that mean ε, and the sunlight is AM1.5G. The sphere is far smaller than the wavelength, and a value for a range is a mean over photon energy. The dip is the lowest clear local minimum from 390 to 750 nm, and its place is only rough.", "These are the figures of the magnetic order that is given, and can change much with that order. The plasma energy and colour can be far off if the moments are false.", "The lowest plasmon is taken as the first energy at which ε₁ rises through zero with an ε₂ under 2, or under 5 if that zero is sharp. The strongest peak of energy loss can lie far higher. Over 8 eV ε₁ often grazes zero, so the plasmon can be many eV wide, and another zero could have counted. Its energy hasn't been tested against measurement.", "The remaining notes are on the crystal's structure and ground state.", "r²SCAN can give a metal moments that are too large, or that the real one lacks, and can choose the wrong order."], "caution": "The crystal's structure or ground state is in some doubt; see the notes after the results.", "structure": {"cell": {"a": 3.158, "c": 10.449}, "sites": [["Zr", "1a", 0, 0, 0], ["Zr", "1a", 0, 0, 0.3747], ["V", "1a", 0, 0, 0.6621], ["V", "1b", 0.5, 0.5, 0.5462], ["Al", "1b", 0.5, 0.5, 0.1845], ["Al", "1b", 0.5, 0.5, 0.8089]], "relaxed_in": "r²SCAN", "starting_structure": "a calculated one from the Alexandria database"}, "values": {"unscreened_plasma_energy_of_free_electrons_eV": 2.87, "least_unscreened_plasma_energy_over_polarisations_eV": 1.62, "polarisation_of_plasmon_and_onset": "across c", "lowest_plasmon_eV": 17.26, "interband_onset_eV": null, "reflectance_percent": {"450 nm": 53, "550 nm": 53, "633 nm": 57, "650 nm": 57}, "permittivity_at_633_nm": {"ε1": 0.99, "ε2": 26}, "dip_in_reflectance": {"wavelength_nm": 440, "reflectance_percent": 53}, "interband_ε2": {"0.5 eV": 51, "0.75 eV": 52, "1 eV": 46, "1.25 eV": 33, "1.5 eV": 29, "2 eV": 25, "3 eV": 20, "5 eV": 8.1}, "colour_CIELAB": {"L*": 79, "a*": 2, "b*": 1, "C*": 2}, "sunlight_absorbed_by_an_opaque_piece_percent": 42, "daylight_through_a_10_nm_film_percent": 20, "width_of_hyperbolic_range_eV": 0.0, "absorption_of_a_small_sphere_in_water_um2_per_um3": {"400 to 700 nm": 12, "700 to 1350 nm": 4.3}, "mean_interband_ε2_from_800_to_2500_nm": 42}, "ground_state": {"method": "r²SCAN", "program": "dft", "energy_above_hull_meV_per_atom": 115, "magnetic_order": "ferrimagnetic", "kind_of_order_is_decided_in_this_method": false}, "notes_on_the_results": {"notes": ["The free electrons' plasma energy is 2.87 eV (3.3 across c and 1.6 along c). The plasmon is given for light polarised across c, where the crystal conducts best. That polarisation's ε₁ first rises through zero at 0.63 eV, but with an ε₂ of 51 that is too damped to count as a plasmon. The lowest zero that is sharp, or has little loss, is the plasmon at 17.26 eV.", "For light polarised across c, the ε₂ of the transitions between bands is already over 1 at 0.3 eV, the lowest energy that is looked at, so no onset is given. A clear window, in which it stays under 1 just above the plasmon, is looked for only where the plasmon lies under 5 eV.", "The absorption of a small sphere of it in water has no strong, clear peak between 0.5 and 5 eV, but rises to 66 μm² per μm³ by 5 eV. The sphere's plasmon needs ε₁ near −3.5 and a small ε₂.", "From 0.3 eV, the lowest energy that is looked at, to 0.62 eV, ε₁ is negative for one polarisation and positive for another, and that is the widest of several such stretches. But to count as hyperbolic it has to be larger in size than ε₂ in both, and no such range is 0.05 eV wide. Within that stretch it comes nearest at 0.30 eV, where ε is −67 + 132i across c and 46 + 58i along c.", "The remaining notes are on the crystal's structure and ground state.", "Another structure of this formula, one from the Materials Project in space group Amm2, lies 54 meV per atom below the crystal."]}, "run_times": {"this_property": ["r²SCAN single point with independent-particle optics (6 atoms, 864 k-points, 432-point k-mesh for the optics, 81 bands, k·p interpolation between the k-points, spin-polarised): 51 s on 4 vCPUs (AMD EPYC)."]}}